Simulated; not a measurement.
{"material": "amorphous In₇₂Sn₂₈ oxide", "nominal_atomic_percent": {"In": 27.27, "O": 62.12, "Sn": 10.61}, "how_its_cells_were_made": "The learned potential PET-MAD-S 1.6 cooled 6 melts of about 102 atoms (starting temperature 3400 to 4100 K) at 75 to 250 K/ps, with its pressure corrected to DFT's, to 45% of their starting temperature, and then to 300 K in a few ps. VASP, in r²SCAN+rVV10 without spin, then relaxed each glass's atoms and volume at 0 K. Springs kept the hot anions from pairing. So fast a quench leaves more disorder than a real glass has, and the composition may really crystallise or unmix.", "cells": 6, "density": {"method": "The volume that VASP's r²SCAN+rVV10 gave after the learned potential's quench.", "known_error": "It was 4% from the measured density (root mean square) in 45 oxide glasses and dense films.", "g_per_cm3": 6.83}, "thermal_conductivity": {"method": "Calculated by the harmonic theory of Allen and Feldman, in r²SCAN+rVV10 without spin, by our plane-wave PAW DFT code. That relaxed each cell's atoms again at its volume, to 0.003 eV/Å, and found its force constants by perturbation theory, at 500 eV and Γ. They were interpolated to 4×4×4 wavevectors, with the long-ranged forces of the Born charges. A mode's diffusivity sums its couplings to the others by the heat flux, and we gave that sum's delta function a Gaussian's standard deviation of 0.98 to 1 meV, which is four spacings of the lower half of the modes. The modes have Bose–Einstein statistics, and the structure is frozen at every temperature. Anharmonicity, the long free paths of sound waves, any electrons' heat and a film's interfaces are left out.", "known_error": "It usually reads low, and it failed its check on films. For about 55 bulk oxide glasses at room temperature, it gave a median 0.8 of the measured value, and 0.65 to 1.1 for eight in ten. About a quarter of those were measured as diffusivities, which we multiplied by our own heat capacities. For 19 oxide and nitride films the median was 0.8 too, but that range was 0.5 to 1.6, and it predicted the changes between one laboratory's films no better than assuming none. In–Zn and In–Ga–Zn oxides read 0.45 to 0.75, and no oxide of Hf or Zr could be checked. Other temperatures are nearly unchecked, and the cold values can be much lower still, as Si₃N₄'s was at 100 K.", "numerical_tests": "In tests on three to fourteen oxide cells each, other k-points, a higher cutoff or HSE06 moved the value at 300 K by under 2%. Twice the atoms moved Al₂O₃'s by 2%, and SiO₂'s by −1 ± 8%. VASP's force constants, with our own sum, agreed within 3% in two cells.", "cautions": ["Some of these results are doubtful; see the notes after them."], "at_300_k_w_per_m_k": 0.814, "its_standard_error_over_the_cells": 0.01, "by_cell_at_300_k_w_per_m_k": {"1": 0.832, "2": 0.804, "3": 0.848, "4": 0.826, "5": 0.756, "6": 0.819}, "thermal_diffusivity_at_300_k_mm2_per_s": 0.329, "by_temperature_w_per_m_k": {"100 K": 0.447, "150 K": 0.593, "200 K": 0.695, "250 K": 0.766, "300 K": 0.814, "400 K": 0.873, "500 K": 0.904, "600 K": 0.922}, "notes_on_the_results": {"cautions": ["In cells 3 and 4, the Bragg reflections are near or over our limit for a glass, so there may be some crystalline order."]}}, "minimum_thermal_conductivity": {"method": "Cahill and Pohl's formula, for comparison, with the speeds of sound from Voigt's averages of VASP's r²SCAN+rVV10 elastic constants. For those a learned potential proposed how the ions follow a strain.", "known_error": "For about 75 oxides and nitrides, the value at 300 K was a median 1.0 times the measured one, and 0.7 to 1.6 for eight in ten. Such cells' Young's moduli average about a fifth under the measured ones, so the speeds are probably a tenth low.", "longitudinal_and_transverse_speeds_km_per_s": [5.16, 2.58], "at_300_k_w_per_m_k": 0.92, "at_high_temperature_w_per_m_k": 1.0}, "thermodynamics": {"method": "Our harmonic sums over the same r²SCAN+rVV10 modes of our DFT code, at constant volume.", "known_error": "They weren't checked against measurements. They leave out anharmonicity, expansion, the glass transition and the configurational entropy.", "heat_capacity_j_per_g_k": {"100 K": 0.16, "150 K": 0.235, "200 K": 0.291, "250 K": 0.333, "300 K": 0.363, "400 K": 0.399, "500 K": 0.42, "600 K": 0.432}, "vibrational_entropy_at_300_k_j_per_k_and_mole_of_atoms": 21.5, "zero_point_energy_mev_per_atom": 62.7}, "vibrations": {"method": "Our sums over the same harmonic r²SCAN+rVV10 modes and Allen–Feldman diffusivities of our DFT code, with the cells pooled. A participation ratio is 1 where all atoms share a mode's energy equally.", "known_error": "They weren't checked against measurements. In four cells of various glasses, VASP's wavenumbers agreed within about 5 cm⁻¹ (root mean square). So small a cell describes the lowest band poorly, and overstates a localised mode's participation ratio.", "columns": ["per cent of the modes", "their mean diffusivity in mm²/s", "per cent of the conductivity at 300 K", "their mean participation ratio at Γ", "per cent of the infrared intensity at Γ, by the Born charges of every cell"], "by_wavenumber_per_cm": {"0 to 50": [1.6, 0.948, 5.7, 0.22, 0.1], "50 to 100": [9.1, 0.476, 16.7, 0.27, 1.1], "100 to 150": [12.0, 0.426, 19.2, 0.31, 2.2], "150 to 200": [9.9, 0.395, 14.3, 0.36, 4.5], "200 to 250": [8.7, 0.282, 8.7, 0.37, 6.3], "250 to 300": [7.2, 0.211, 5.1, 0.34, 7.9], "300 to 350": [6.6, 0.226, 4.8, 0.29, 11.4], "350 to 400": [6.4, 0.258, 5.0, 0.27, 15.1], "400 to 450": [6.6, 0.288, 5.2, 0.28, 17.4], "450 to 500": [6.9, 0.294, 5.2, 0.3, 11.8], "500 to 550": [6.8, 0.267, 4.3, 0.27, 8.0], "550 to 600": [6.1, 0.233, 3.1, 0.25, 5.4], "600 to 650": [5.4, 0.179, 1.9, 0.2, 4.1], "650 to 700": [3.9, 0.109, 0.7, 0.12, 2.4], "700 to 750": [2.2, 0.05, 0.2, 0.05, 1.6], "750 to 800": [0.6, 0.019, 0.0, 0.03, 0.5], "800 to 850": [0.1, 0.013, 0.0, 0.01, 0.1]}}, "dielectric_response": {"method": "Perturbation theory in r²SCAN+rVV10 by our DFT code, on a shifted 2×2×2 mesh, with the ions' part from the harmonic modes at Γ. One soft mode can dominate that part in a cell, so these are medians over every cell.", "known_error": "These weren't themselves checked against measurements. In 356 oxide cells both constants were a median 2% above those of a method in VASP, whose static constant erred by about 25% against measured oxides. That one was 1.6 to 1.8 times too high for five of nine films with much La or Zr, and only 0.4 to 0.6 of the four highest measured constants, those of Nb₂O₅, SrTa₂O₆, LaLuO₃ and a bismuth borate.", "electronic_dielectric_constant": 4.46, "static_dielectric_constant": 14.6, "mean_born_charges_e": {"In": 3.32, "O": -2.14, "Sn": 4.04}}, "notes_on_the_results": {"remarks": ["1 of the 6 melts showed Bragg peaks at first, and ended amorphous only when cooled again, faster."]}, "run_times": ["r²SCAN+rVV10 relaxation, perturbation theory with a field and Allen–Feldman sums in our DFT code, 6 runs (100 to 103 atoms): 512 to 753 s each on 16 vCPUs (AMD EPYC)."]}